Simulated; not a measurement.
{"formula": "Co2TiGe", "space_group": "Fm-3m", "property": "optical response and colour of a metal", "method": {"name": "r²SCAN", "program": "dft", "known_error": "In our tests on 21 metals, its reflectance near 633 nm missed the measured one by 4 percentage points in the median, but by 19 to 28 in copper, TiN and AuAl₂, and in an earlier test by 38 in VN."}, "notes": ["The spectrum is that of independent particles, without local fields or spin–orbit coupling. The free electrons' damping isn't calculated, but taken as 0.1 eV. The transitions between bands are smeared by 0.1 eV, and their lifetimes, which would smooth peaks and dips, are left out.", "A reflectance is a flat surface's at normal incidence, and the colour is that of its mirror reflection in daylight. They and ε are means over polarisations. The film is free-standing and has that mean ε, and the sunlight is AM1.5G. The sphere is far smaller than the wavelength, and a value for a range is a mean over photon energy.", "These are the figures of the magnetic order that is given, and can change much with that order. The plasma energy and colour can be far off if the moments are false.", "The lowest plasmon is taken as the first energy at which ε₁ rises through zero with an ε₂ under 2, or under 5 if that zero is sharp. The strongest peak of energy loss can lie far higher. Over 8 eV ε₁ often grazes zero, so the plasmon can be many eV wide, and another zero could have counted. Its energy hasn't been tested against measurement.", "The remaining notes are on the crystal's structure and ground state.", "r²SCAN can give a metal moments that are too large, or that the real one lacks, and can choose the wrong order."], "structure": {"cell": {"a": 5.804}, "sites": [["Co", "8c", 0.25, 0.25, 0.25], ["Ti", "4a", 0, 0, 0], ["Ge", "4b", 0.5, 0.5, 0.5]], "relaxed_in": "r²SCAN", "starting_structure": "a calculated one from the Materials Project"}, "values": {"unscreened_plasma_energy_of_free_electrons_eV": 2.95, "lowest_plasmon_eV": 17.83, "interband_onset_eV": null, "reflectance_percent": {"450 nm": 59, "550 nm": 54, "633 nm": 47, "650 nm": 46}, "permittivity_at_633_nm": {"ε1": 25, "ε2": 11}, "interband_ε2": {"0.5 eV": 8.6, "0.75 eV": 7.1, "1 eV": 7.1, "1.25 eV": 10, "1.5 eV": 9.8, "2 eV": 11, "3 eV": 34, "5 eV": 9.9}, "colour_CIELAB": {"L*": 78, "a*": -4, "b*": -6, "C*": 7}, "sunlight_absorbed_by_an_opaque_piece_percent": 52, "daylight_through_a_10_nm_film_percent": 16, "absorption_of_a_small_sphere_in_water_um2_per_um3": {"400 to 700 nm": 4.8, "700 to 1350 nm": 2.3}, "mean_interband_ε2_from_800_to_2500_nm": 8.4}, "ground_state": {"method": "r²SCAN", "program": "dft", "energy_above_hull_meV_per_atom": 0, "magnetic_order": "ferromagnetic"}, "notes_on_the_results": {"notes": ["The DFT code chose how many empty bands to sum for the spectrum, and its ε₁ includes the higher ones' part at each photon energy. The spectrum's run starts from the saved density of an earlier SCF, which was checked to have the ground state's energy and moments. That SCF may have taken several tries, with other starts or solvers. Those count in the run's time, but not in its input, iterations or warnings.", "The mean ε₁ first rises through zero at 0.59 eV, but with an ε₂ of 12 that is too damped to count as a plasmon. The lowest zero that is sharp, or has little loss, is the plasmon at 17.83 eV.", "Up to 8 eV, the mean ε₂ of the transitions between bands has local peaks of 38 at 2.8 eV and 13 at 5.3 eV. It is already over 1 at 0.3 eV, the lowest energy that is looked at, so no onset is given. A clear window, in which it stays under 1 just above the plasmon, is looked for only where the plasmon lies under 5 eV.", "Between 0.5 and 5 eV, a small sphere of it in water absorbs with its most prominent peak at 4.74 eV, where its cross-section for each volume is 54 μm² per μm³ and ε is −2.1 + 9.2i. The sphere's plasmon needs ε₁ near −3.5 and a small ε₂.", "ε₁ only grazes zero at the plasmon of 17.83 eV, so a small change in ε₁ would remove that crossing. At energies just above the plasmon it stays under 0.01, and it turns negative again at 17.94 eV. Its widest positive stretch after that is from 20.32 eV to the spectrum's end, at 24.00 eV."]}, "run_times": {"this_property": ["r²SCAN single point with independent-particle optics (4 atoms, 16×16×16 k-mesh, k·p interpolation between the k-points, spin-polarised): 3.0 min on 16 vCPUs (Intel Xeon)."]}}